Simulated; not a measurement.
{"formula": "Sc6Ni5Ga", "space_group": "Cmmm", "property": "optical response and colour of a metal", "method": {"name": "r²SCAN", "program": "dft", "known_error": "In our tests on 21 metals, its reflectance near 633 nm missed the measured one by 4 percentage points in the median, but by 19 to 28 in copper, TiN and AuAl₂, and in an earlier test by 38 in VN."}, "notes": ["The spectrum is that of independent particles, without local fields or spin–orbit coupling. The free electrons' damping isn't calculated, but taken as 0.1 eV. The transitions between bands are smeared by 0.1 eV, and their lifetimes, which would smooth peaks and dips, are left out.", "A reflectance is a flat surface's at normal incidence, and the colour is that of its mirror reflection in daylight. They and ε are means over polarisations. The film is free-standing and has that mean ε, and the sunlight is AM1.5G. The sphere is far smaller than the wavelength, and a value for a range is a mean over photon energy. The dip is the lowest clear local minimum from 390 to 750 nm, and its place is only rough.", "The lowest plasmon is taken as the first energy at which ε₁ rises through zero with an ε₂ under 2, or under 5 if that zero is sharp. The strongest peak of energy loss can lie far higher. Over 8 eV ε₁ often grazes zero, so the plasmon can be many eV wide, and another zero could have counted. Its energy hasn't been tested against measurement."], "values": {"unscreened_plasma_energy_of_free_electrons_eV": 5.08, "least_unscreened_plasma_energy_over_polarisations_eV": 4.77, "polarisation_of_plasmon_and_onset": "none, as they are those of the mean ε", "lowest_plasmon_eV": 13.72, "interband_onset_eV": null, "reflectance_percent": {"450 nm": 40, "550 nm": 34, "633 nm": 34, "650 nm": 35}, "permittivity_at_633_nm": {"ε1": 1.4, "ε2": 7.4}, "dip_in_reflectance": {"wavelength_nm": 600, "reflectance_percent": 33}, "interband_ε2": {"0.5 eV": 53, "0.75 eV": 25, "1 eV": 13, "1.25 eV": 8.1, "1.5 eV": 5.4, "2 eV": 7.3, "3 eV": 12, "5 eV": 9.7}, "colour_CIELAB": {"L*": 65, "a*": 2, "b*": -7, "C*": 7}, "sunlight_absorbed_by_an_opaque_piece_percent": 42, "daylight_through_a_10_nm_film_percent": 45, "width_of_hyperbolic_range_eV": 0.0, "absorption_of_a_small_sphere_in_water_um2_per_um3": {"400 to 700 nm": 18, "700 to 1350 nm": 11}, "mean_interband_ε2_from_800_to_2500_nm": 18}, "structure": {"cell": {"a": 4.502, "b": 13.489, "c": 6.371}, "sites": [["Sc", "4k", 0, 0, 0.2401], ["Sc", "8n", 0, 0.3292, 0.2464], ["Ni", "2b", 0.5, 0, 0], ["Ni", "4i", 0, 0.1665, 0], ["Ni", "4j", 0, 0.1617, 0.5], ["Ga", "2c", 0.5, 0, 0.5]], "relaxed_in": "r²SCAN", "starting_structure": "a calculated one from the Alexandria database"}, "ground_state": {"method": "r²SCAN", "program": "dft", "energy_above_hull_meV_per_atom": 24, "magnetic_order": "none"}, "notes_on_the_results": {"notes": ["The free electrons' plasma energy is 5.08 eV (5.2 along a, 4.8 along b and 5.2 along c). The mean ε₁ first rises through zero at 1.85 eV, but with an ε₂ of 7.0 that is too damped to count as a plasmon. The lowest zero that is sharp, or has little loss, is the plasmon at 13.72 eV.", "Up to 8 eV, the mean ε₂ of the transitions between bands has a local peak of 13 at 3.6 eV. It is already over 1 at 0.3 eV, the lowest energy that is looked at, so no onset is given. A clear window, in which it stays under 1 just above the plasmon, is looked for only where the plasmon lies under 5 eV.", "At 633 nm, depending on the polarisation, it reflects 33% along a, 33% along b and 35% along c, a contrast of 3 points by the unrounded values.", "Between 0.5 and 5 eV, a small sphere of it in water absorbs with its most prominent peak at 1.66 eV, where its cross-section for each volume is 29 μm² per μm³ and ε is −3.4 + 5.8i for the polarisation that absorbs most. By 5 eV that cross-section has risen further, to 55. The sphere's plasmon needs ε₁ near −3.5 and a small ε₂.", "From 4.09 eV to 4.33 eV, ε₁ is negative for one polarisation and positive for another. But to count as hyperbolic it has to be larger in size than ε₂ in both, and no such range is 0.05 eV wide. Within that stretch it comes nearest at 4.24 eV, where ε is 0.21 + 11i along a, −0.27 + 12i along b and −0.56 + 12i along c."]}, "run_times": {"this_property": ["r²SCAN single point with independent-particle optics (12 atoms, 320 k-points, 80-point k-mesh for the optics, 201 bands, k·p interpolation between the k-points): 3.1 min on 4 vCPUs (Intel Xeon)."]}}